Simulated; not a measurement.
{"formula": "C11H10Cu2I2N2S", "space_group": "P-1", "property": "point defect", "of": {"defect": "I vacancy", "site": ["I", "2i", 0.3974, 0.2275, 0.563]}, "method": {"name": "HSE06 supercell at one k-point, with the atoms held where r²SCAN+rVV10 left them after a search in PBEsol, and corrected for its size", "program": "VASP 6.6.1, with our DFT code for the band gap and the permittivities, and pydefect 0.10.1 for the correction", "known_error": "Seven anion vacancies' levels were 0.5 eV from measured ones on average."}, "notes": ["Charges from +3 to −1 were calculated, in a supercell of 112 atoms whose images lie 9.2 Å apart. There, at one mean-value k-point, away from Γ, VASP relaxed twelve defect structures with PBEsol, and then, with r²SCAN+rVV10, the best at each charge that the defect held. A relaxation stops, often at its first step in the second functional, once it is predicted to gain under 4 meV more in the first or 8 meV in the second, and that gain is counted. One that runs out of steps may have up to 50 meV left. The size correction (after Kumagai and Oba) uses a static permittivity of 3.7 to 5.1 by axis. Of two sites it is on the one that is lowest at a charge of +1, by 0.13 eV in PBEsol. Its other charges were started only there, and on another site its levels may differ.", "The remaining notes are on the crystal's structure and ground state.", "r²SCAN binds monovalent Cu in halides too weakly against divalent Cu and the metal, by 0.3 to 0.5 eV for each Cu atom in our tests against measurement. So it makes the real CuCl, CuBr and CuI unstable, and halides with less Cu too stable.", "r²SCAN+rVV10 puts Cu's and Ag's filled d levels too high, so such a compound's gap is typically 0.6 to 1.1 eV too narrow, and can close."], "caution": "Some of these results are doubtful; see the notes after them.", "structure": {"cell": {"a": 7.62, "b": 8.358, "c": 11.757, "alpha": 93.45, "beta": 91.34, "gamma": 109.84}, "sites": [["N", "2i", 0.1274, 0.4238, 0.3769], ["N", "2i", 0.2003, 0.22, 0.1219], ["H", "2i", 0.0173, 0.297, 0.0259], ["H", "2i", 0.0209, 0.1927, 0.4487], ["H", "2i", 0.0929, 0.888, 0.2863], ["H", "2i", 0.1167, 0.3822, 0.7706], ["H", "2i", 0.2057, 0.6509, 0.2997], ["H", "2i", 0.2273, 0.1561, 0.7989], ["H", "2i", 0.2631, 0.9471, 0.9321], ["H", "2i", 0.3068, 0.856, 0.6078], ["H", "2i", 0.4131, 0.0735, 0.3179], ["H", "2i", 0.4937, 0.0875, 0.1757], ["Cu", "2i", 0.3916, 0.4476, 0.4122], ["Cu", "2i", 0.4302, 0.4095, 0.0804], ["C", "2i", 0.0155, 0.715, 0.5991], ["C", "2i", 0.0283, 0.2005, 0.0805], ["C", "2i", 0.0704, 0.9719, 0.2251], ["C", "2i", 0.0872, 0.541, 0.3181], ["C", "2i", 0.092, 0.4769, 0.7199], ["C", "2i", 0.1064, 0.0512, 0.8212], ["C", "2i", 0.1275, 0.9344, 0.8945], ["C", "2i", 0.1994, 0.7423, 0.6319], ["C", "2i", 0.2212, 0.1073, 0.1936], ["C", "2i", 0.239, 0.6212, 0.6943], ["C", "2i", 0.4156, 0.1348, 0.2383], ["S", "2i", 0.4671, 0.6352, 0.7374], ["I", "2i", 0.3738, 0.6939, 0.0658], ["I", "2i", 0.3974, 0.2275, 0.563]], "relaxed_in": "r²SCAN+rVV10", "starting_structure": "a measured one from the Crystallography Open Database"}, "values": {"host_band_gap_eV": 2.78, "stable_charges": [1, 0], "transition_levels": [{"charges": "+1/0", "above_valence_band_eV": 2.19, "below_conduction_band_eV": 0.59}]}, "ground_state": {"method": "r²SCAN+rVV10", "program": "our DFT code", "energy_above_hull_meV_per_atom": 224, "magnetic_order": "none"}, "notes_on_the_results": {"notes": ["VASP then ran HSE06 on three of the defect's structures and on the perfect cell, with the atoms held. Those are the states that were stable in r²SCAN or might become so, and the hybrid hasn't tested any other charge. The valence-band top is the perfect cell's highest level, moved by r²SCAN's step from its k-point to the true top, and the gap of 2.8 eV is HSE06's by our DFT code. These values leave out spin–orbit coupling, which narrows the ground state's gap by 0.04 eV.", "As the Fermi level rises through the gap, the defect's charge goes from +1 to 0. (+1/0) lies 2.19 eV above the valence-band top and 0.59 eV below the conduction-band bottom. No negative state was found to be stable in the gap (though the crossing (0/−1) lies only 0.27 eV inside the conduction band).", "Counting from the valence-band top, the study from r²SCAN+rVV10's energies, in the same gap, has (+1/0) at 1.96 eV. Not all of that study's levels are settled.", "At a charge of +1, its 2 nearest Cu (at first 2.64 Å away) move about 0.55 Å outwards, and its 5 nearest H (at first 3.03 to 3.21 Å away) move by under 0.05 Å on average. At a charge of 0, with one unpaired electron and 48% of the atoms' spin on two Cu and one C, its 2 nearest Cu (at first 2.64 Å away) move about 0.05 Å outwards, and its 5 nearest H (at first 3.03 to 3.21 Å away) move by up to 0.3 Å outwards and 0.2 Å inwards.", "HSE06 often makes so wide a gap too narrow, by a few tenths of an eV or, in the widest, by over 2 eV, so levels may lie further from one edge or both than is given, and one just inside the true gap may be missed."]}, "run_times": {"this_property": ["Our DFT code, r²SCAN single point, 2 runs (56 atoms): 11 s (18 k-points) and 24 s (60 k-points) on 16 vCPUs (AMD EPYC).", "Our DFT code, r²SCAN single point with band energies, 3 runs (56 atoms): from 30 s (18 k-points, bands at 64 k-points) to 48 s (32 k-points, bands at 4 k-points) on 16 vCPUs, summing to 1.8 min.", "Our DFT code, HSE06 single point with band energies (56 atoms, 18 k-points, bands at 3 k-points): 7.6 min on 32 vCPUs (Intel Xeon).", "Our DFT code, r²SCAN DFPT Γ-point phonons, permittivity and Born charges with their ground state (56 atoms, 24 k-points, further k-points of its own for the field's response): 13 min on 16 vCPUs (Intel Xeon).", "pydefect, finite-size charge corrections, 13 runs: 2 to 3 s each on 4 vCPUs, summing to 31 s.", "Its runs, timed or not, include those on the perfect crystal, and the semilocal search for the defect's structures."]}}